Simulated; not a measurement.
{"material": "amorphous SiO₂/largely crystalline HfO₂ with an oxide layer of 75% Ca and 25% Nb", "family": "dipole layers between amorphous silica and largely crystalline hafnia", "design": {"dopant": "Nb", "codopant": "Ca", "share": 75}, "added_cations_1e14_per_cm2": {"Ca": 5.44, "Nb": 1.81}, "method": "Learned potentials made this structure. NEP89 quenched the two films, and PET-MAD relaxed them, and then, with every mass set to 25 u, melted the middle of the stack at 5000 K, held it at 3200 K for 4.5 ps, cooled it to 1400 K in 9 ps and then to 100 K, and relaxed it. r²SCAN at 500 eV (PAW, Γ point, dipole correction) then relaxed it for up to 12 steps, towards 0.12 eV/Å. Atoms tagged 0 stayed where the potentials put them, and those tagged 2 moved as one body. The undoped stacks' and crystalline oxides' values were calculated beforehand in the DFT code, with the same PAW files. A threshold shift is the vacuum step of a blank, which is the same stack with a layer of HfO₂, less this stack's.", "check_against_measurements": "This method missed its check: for six elements, differences between mean shifts were 0.32 V off, where 0.25 was allowed and predicting no change gives 0.44. That supports a large change's direction, and not its size. The other quantities are unchecked. No measured shift was compared for Ca. No measured shift was compared for Nb.", "limits": "There is no silicon channel, gate metal or fixed charge, and the layer was put at the interface by hand. The potentials have no explicit long-range electrostatics. PET-MAD's energies favour large dipoles more than r²SCAN's do, so it probably exaggerates differences between layers. The slab's free faces can set its gap. The melt's height is fixed by an assumed volume for each oxide, which the added thickness mostly repeats.", "note": "This is one small glass. Its step scatters from glass to glass by 0.6 to 1.2 V, depending on the layer, so only the mean of many is a prediction. A state's shares are as the DFT code divides it among the atoms, and another division would give other shares.", "zero_of_the_shifts": "The blank only adds HfO₂ to HfO₂, which should shift nothing, yet its vacuum step lies 0.26 ± 0.05 V from that of the stack with no layer, for an unknown cause. So the zero of these shifts is unsure by about that much, and those from the blank were mostly more negative than the measured ones.", "threshold_shift_of_all_cells_V": {"mean": -0.777, "standard_error": 0.077, "cells": 128, "mean_from_the_stack_with_no_layer": -0.513}, "r2SCAN": {"vacuum_step_hafnia_less_silica_eV": -0.773, "slab_gap_eV": 2.984, "highest_filled_state_shares": {"Si": 0.02, "O": 0.93, "Hf": 0.01, "Nb": 0.0, "Ca": 0.03}, "lowest_empty_state_shares": {"Si": 0.01, "O": 0.34, "Hf": 0.02, "Nb": 0.61, "Ca": 0.02}, "threshold_shift_V": -1.093, "largest_force_left_eV_per_angstrom": 0.274, "dopants": {"Ca": {"effective_coordination_number": 4.98, "oxygen_bond_angstrom": 2.365, "share_of_its_oxygens_on_Si": 0.5, "share_of_its_oxygens_on_Hf": 0.45}, "Nb": {"effective_coordination_number": 4.53, "oxygen_bond_angstrom": 1.923, "share_of_its_oxygens_on_Si": 0.27, "share_of_its_oxygens_on_Hf": 0.55}}, "Si_O_Si_bridges": 43, "oxygens_on_one_Si": 10, "O_O_bonds": 0}, "structure_from_the_learned_potentials": {"cell_angstrom": [10.5, 10.5, 29.0], "elements": "Si O O O O Si O Si O O O O O O O O Si O O O O Si Si O Si Si Si Si O O O O O O O O O Si O O O Si Si O O O Si O Si Si Si Si O O Si O O O O O O O Si Si O O Si Si O Si O O O O O O O Hf O O O O O O Hf Hf Hf Hf Hf Hf Hf O O Hf Hf Hf Hf Hf Hf Hf Hf Hf Hf O O O O O Hf O O O Hf O O Hf O O O O O O O O O O O O O Hf O O Hf O O O O O Hf O O O O O O O O Nb Ca O Ca O Nb Ca O Ca Ca O O Ca O O O", "tags": "0000011001100101111111111000100010000001101111100111010010010100111111102211121211121211122221211111122122122111212211122212221222112222111221121111111111111111111", "positions_angstrom": [[9.438, 1.567, 7.443], [3.667, 6.087, 7.602], [10.252, 8.343, 5.822], [7.912, 2.169, 7.596], [0.241, 3.894, 8.724], [1.346, 9.741, 11.225], [4.39, 2.984, 13.897], [0.986, 3.529, 7.35], [6.335, 0.138, 7.357], [7.094, 5.598, 11.439], [8.217, 0.96, 10.442], [3.45, 8.221, 9.125], [4.907, 9.695, 5.465], [0.221, 1.432, 14.121], [9.073, 8.654, 8.321], [10.5, 1.974, 11.497], [0.322, 6.999, 11.755], [6.865, 2.871, 11.556], [0.702, 5.7, 10.821], [6.006, 0.326, 11.649], [3.919, 0.802, 15.402], [6.214, 6.815, 10.766], [3.217, 3.954, 13.251], [1.546, 8.158, 11.638], [10.131, 4.951, 9.814], [6.342, 1.71, 7.712], [2.511, 9.424, 8.535], [1.383, 8.343, 6.026], [7.151, 9.245, 13.697], [2.467, 2.821, 7.473], [5.47, 8.047, 7.406], [5.261, 2.635, 6.896], [3.752, 4.982, 12.186], [9.355, 0.16, 6.662], [1.267, 4.969, 6.676], [10.402, 2.577, 6.587], [9.43, 6.233, 9.062], [3.481, 10.419, 5.877], [10.253, 1.352, 8.837], [2.091, 10.201, 9.859], [5.228, 6.35, 9.575], [2.72, 5.62, 6.356], [4.994, 1.926, 14.931], [9.046, 4.143, 10.726], [5.966, 1.757, 9.319], [5.612, 7.572, 12.017], [1.031, 1.673, 12.759], [7.583, 8.795, 6.077], [6.082, 9.27, 6.542], [6.719, 1.491, 10.725], [4.046, 9.678, 15.242], [8.825, 7.636, 9.555], [2.229, 6.995, 5.592], [2.647, 9.008, 15.584], [9.071, 9.065, 6.733], [2.196, 9.582, 5.307], [2.055, 2.902, 12.78], [1.453, 8.596, 7.632], [3.56, 4.339, 5.689], [7.27, 7.75, 9.924], [3.37, 10.364, 7.517], [9.487, 7.71, 11.067], [4.518, 7.212, 8.414], [3.714, 2.834, 6.376], [4.509, 9.53, 13.617], [8.158, 4.215, 13.396], [5.938, 10.203, 13.148], [7.813, 4.177, 11.821], [2.243, 3.343, 16.457], [9.818, 1.018, 10.375], [5.426, 9.091, 15.985], [3.457, 1.497, 5.446], [0.3, 9.944, 21.667], [3.804, 2.17, 21.875], [10.382, 6.727, 13.246], [9.146, 0.851, 19.612], [5.586, 0.834, 19.799], [7.303, 0.698, 23.255], [5.523, 3.589, 20.045], [7.299, 9.944, 21.668], [5.713, 2.648, 16.17], [3.98, 6.394, 17.943], [4.047, 3.902, 17.999], [5.551, 7.105, 23.686], [7.256, 5.017, 19.642], [3.802, 0.696, 23.254], [8.981, 2.44, 18.147], [7.365, 10.303, 19.517], [2.136, 7.618, 18.077], [2.051, 8.535, 22.151], [9.052, 3.288, 22.171], [9.05, 4.662, 23.64], [2.052, 1.848, 23.691], [9.01, 7.476, 18.35], [5.552, 8.535, 22.151], [0.35, 10.185, 19.46], [2.034, 2.378, 18.26], [5.572, 2.334, 18.322], [5.551, 7.629, 18.38], [3.804, 5.048, 19.627], [3.754, 10.315, 19.585], [7.3, 5.954, 23.265], [3.801, 5.955, 23.265], [5.69, 8.821, 19.971], [9.05, 7.104, 23.686], [5.55, 9.909, 23.618], [7.364, 8.944, 17.838], [2.049, 4.662, 23.64], [5.552, 3.287, 22.172], [2.141, 3.612, 19.971], [5.535, 6.187, 19.879], [1.997, 0.852, 19.811], [0.301, 5.954, 23.264], [5.03, 5.513, 15.604], [3.799, 4.695, 21.686], [0.302, 0.698, 23.254], [7.276, 1.185, 17.971], [1.969, 6.138, 19.494], [0.316, 8.741, 17.878], [0.3, 4.696, 21.684], [5.551, 4.663, 23.639], [7.302, 4.696, 21.685], [1.989, 8.804, 19.958], [0.302, 2.173, 21.875], [9.054, 9.907, 23.619], [2.05, 7.104, 23.684], [3.796, 8.866, 18.169], [3.801, 7.418, 21.869], [0.3, 7.418, 21.868], [9.052, 8.534, 22.151], [7.234, 6.401, 17.983], [8.985, 3.602, 19.976], [2.053, 3.287, 22.171], [9.052, 1.847, 23.693], [7.301, 7.418, 21.868], [7.303, 2.172, 21.877], [0.273, 3.553, 18.185], [7.228, 3.721, 18.119], [0.208, 4.99, 19.556], [5.554, 1.847, 23.693], [2.052, 9.909, 23.619], [8.985, 6.174, 19.923], [9.044, 8.819, 19.93], [3.796, 9.943, 21.666], [2.612, 4.89, 14.471], [10.289, 6.077, 17.794], [3.795, 1.283, 18.103], [7.434, 9.159, 15.744], [0.368, 4.59, 15.96], [8.766, 10.394, 15.699], [8.549, 1.988, 14.416], [10.304, 10.039, 10.833], [3.417, 4.996, 16.311], [8.153, 7.105, 13.179], [8.976, 3.174, 16.222], [7.063, 4.618, 16.033], [0.669, 10.322, 15.78], [8.2, 7.526, 15.585], [2.011, 6.261, 16.514], [3.669, 7.006, 12.947], [0.494, 1.03, 17.742], [1.803, 0.24, 12.408], [6.187, 1.041, 14.145]]}, "structure_after_r2SCAN": {"cell_angstrom": [10.5, 10.5, 29.0], "elements": "Si O O O O Si O Si O O O O O O O O Si O O O O Si Si O Si Si Si Si O O O O O O O O O Si O O O Si Si O O O Si O Si Si Si Si O O Si O O O O O O O Si Si O O Si Si O Si O O O O O O O Hf O O O O O O Hf Hf Hf Hf Hf Hf Hf O O Hf Hf Hf Hf Hf Hf Hf Hf Hf Hf O O O O O Hf O O O Hf O O Hf O O O O O O O O O O O O O Hf O O Hf O O O O O Hf O O O O O O O O Nb Ca O Ca O Nb Ca O Ca Ca O O Ca O O O", "tags": "0000011001100101111111111000100010000001101111100111010010010100111111102211121211121211122221211111122122122111212211122212221222112222111221121111111111111111111", "positions_angstrom": [[9.438, 1.567, 7.443], [3.667, 6.087, 7.602], [10.252, 8.343, 5.822], [7.912, 2.169, 7.596], [0.241, 3.894, 8.724], [1.331, 9.831, 11.255], [4.432, 3.099, 13.571], [0.986, 3.529, 7.35], [6.335, 0.138, 7.357], [7.162, 5.741, 11.3], [8.207, 1.08, 10.466], [3.45, 8.221, 9.125], [4.907, 9.695, 5.465], [0.596, 2.092, 13.98], [9.073, 8.654, 8.321], [10.522, 2.11, 11.414], [0.354, 7.028, 11.755], [6.854, 3.028, 11.487], [0.752, 5.764, 10.781], [5.907, 0.51, 11.53], [4.08, 1.091, 15.31], [6.234, 6.923, 10.704], [3.417, 4.167, 12.83], [1.502, 8.258, 11.711], [10.171, 4.978, 9.806], [6.342, 1.71, 7.712], [2.511, 9.424, 8.535], [1.383, 8.343, 6.026], [7.251, 9.525, 13.439], [2.467, 2.821, 7.473], [5.47, 8.047, 7.406], [5.261, 2.635, 6.896], [4.148, 5.162, 11.858], [9.355, 0.16, 6.662], [1.267, 4.969, 6.676], [10.402, 2.577, 6.587], [9.43, 6.233, 9.062], [3.481, 10.419, 5.877], [10.253, 1.352, 8.837], [2.053, 10.198, 9.848], [5.261, 6.386, 9.552], [2.72, 5.62, 6.356], [5.105, 2.219, 14.709], [9.085, 4.193, 10.722], [5.948, 1.857, 9.28], [5.769, 7.743, 11.97], [1.241, 1.983, 12.524], [7.583, 8.795, 6.077], [6.082, 9.27, 6.542], [6.705, 1.641, 10.677], [4.213, 9.962, 15.186], [8.836, 7.642, 9.541], [2.229, 6.995, 5.592], [2.778, 9.35, 15.555], [9.071, 9.065, 6.733], [2.196, 9.582, 5.307], [2.296, 3.144, 12.186], [1.453, 8.596, 7.632], [3.56, 4.339, 5.689], [7.286, 7.844, 9.856], [3.37, 10.364, 7.517], [9.515, 7.738, 11.05], [4.518, 7.212, 8.414], [3.714, 2.834, 6.376], [4.56, 9.758, 13.548], [8.088, 4.465, 13.3], [5.96, 10.426, 13.023], [7.798, 4.33, 11.726], [2.562, 3.914, 16.095], [9.806, 1.09, 10.375], [5.645, 9.372, 15.815], [3.457, 1.497, 5.446], [0.541, 10.746, 21.232], [4.045, 2.972, 21.44], [10.371, 6.664, 13.22], [9.361, 1.618, 19.266], [5.821, 1.591, 19.407], [7.544, 1.5, 22.82], [5.784, 4.361, 19.631], [7.54, 10.745, 21.233], [5.835, 3.137, 15.793], [4.212, 7.16, 17.388], [4.455, 4.708, 17.541], [5.792, 7.906, 23.251], [7.497, 5.789, 19.186], [4.043, 1.498, 22.819], [9.25, 3.184, 17.783], [7.595, 11.067, 19.116], [2.283, 8.281, 17.508], [2.292, 9.337, 21.716], [9.293, 4.09, 21.736], [9.29, 5.464, 23.205], [2.293, 2.65, 23.256], [9.279, 8.251, 17.941], [5.792, 9.336, 21.716], [0.563, 10.928, 19.075], [2.178, 3.103, 17.916], [5.819, 3.064, 17.969], [5.748, 8.408, 17.925], [4.08, 5.841, 19.178], [3.957, 11.07, 19.172], [7.541, 6.756, 22.83], [4.042, 6.757, 22.83], [5.935, 9.594, 19.531], [9.291, 7.905, 23.251], [5.791, 10.711, 23.183], [7.642, 9.738, 17.426], [2.29, 5.464, 23.205], [5.793, 4.088, 21.737], [2.374, 4.387, 19.533], [5.751, 6.952, 19.433], [2.186, 1.614, 19.414], [0.542, 6.756, 22.829], [5.17, 6.041, 14.886], [4.04, 5.496, 21.251], [0.543, 1.5, 22.819], [7.534, 1.94, 17.58], [2.314, 6.895, 19.077], [0.533, 9.616, 17.421], [0.541, 5.498, 21.25], [5.792, 5.464, 23.204], [7.542, 5.498, 21.25], [2.174, 9.561, 19.526], [0.542, 2.975, 21.44], [9.295, 10.709, 23.184], [2.291, 7.906, 23.249], [3.978, 9.632, 17.798], [4.042, 8.22, 21.434], [0.541, 8.219, 21.432], [9.292, 9.335, 21.716], [7.487, 7.211, 17.617], [9.239, 4.381, 19.548], [2.294, 4.088, 21.736], [9.293, 2.648, 23.258], [7.542, 8.219, 21.433], [7.544, 2.974, 21.442], [0.505, 4.416, 17.703], [7.464, 4.472, 17.666], [0.527, 5.799, 19.128], [5.795, 2.649, 23.258], [2.293, 10.711, 23.184], [9.26, 6.906, 19.445], [9.284, 9.574, 19.509], [4.037, 10.745, 21.231], [2.732, 5.163, 13.962], [10.845, 7.098, 17.476], [3.994, 2.106, 17.785], [7.727, 9.711, 15.424], [0.631, 5.186, 15.272], [9.036, 10.946, 15.236], [8.874, 2.446, 14.138], [10.274, 10.13, 10.91], [3.681, 5.529, 15.883], [8.122, 7.417, 12.989], [9.22, 3.774, 15.82], [7.22, 4.976, 15.482], [0.933, 10.98, 15.557], [8.594, 8.14, 15.346], [2.278, 6.749, 15.941], [3.932, 7.055, 12.975], [0.615, 1.847, 17.385], [1.826, 0.42, 12.358], [6.288, 1.244, 14.02]]}, "run_times": ["melt and quench of 2 cells with the learned potential PET-MAD, 64 runs (163 atoms): 3,437 to 7,328 s each on 4 vCPUs (AMD EPYC).", "r²SCAN relaxation, 128 runs (163 atoms): 124 to 927 s each on 16 vCPUs (AMD EPYC, Intel Xeon).", "HSE06 single point, 4 runs (163 atoms): 582 to 1,084 s each on 16 vCPUs (AMD EPYC, Intel Xeon)."]}